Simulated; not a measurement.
{"formula": "Ce(PO4)Cl", "space_group": "C2/m", "property": "electric field gradients and quadrupole couplings", "method": {"name": "r²SCAN", "program": "dft", "known_error": "In our tests on 74 crystals, 83 quadrupole couplings of various elements lay typically 10% from the measured ones, and within 25% four times in five, though small ones can be far off."}, "notes": ["The gradients are for atoms at rest. Vzz is the tensor's principal value of largest size. A coupling is the size of eQVzz/h, for the isotope's tabulated quadrupole moment Q (Stone, IAEA, INDC(NDS)-0833, 2021). A site's number counts its element's sites in the structure's order.", "Spin–orbit coupling is left out, which can move the gradients at and beside Ce. In our tests it moved some heavy elements' by next to nothing, and Bi's in Bi₂Se₃ by over half.", "The remaining notes are on the crystal's structure and ground state.", "The gap in r²SCAN is typically 20 to 30% too narrow, by our tests."], "structure": {"cell": {"a": 9.777, "b": 6.92, "c": 6.492, "beta": 104.53}, "sites": [["Ce", "4i", 0.2393, 0, 0.1483], ["P", "4i", 0.3641, 0, 0.7347], ["O", "4i", 0.2868, 0, 0.4998], ["O", "4i", 0.477, 0, 0.2358], ["O", "8j", 0.1844, 0.3254, 0.1493], ["Cl", "4i", 0.0216, 0, 0.7643]], "relaxed_in": "r²SCAN", "starting_structure": "a calculated one from the Alexandria database"}, "values": {"sites": {"Ce": {"Vzz_1e21_V_per_m2": -2.13, "asymmetry": 0.54}, "P": {"Vzz_1e21_V_per_m2": 2.08, "asymmetry": 0.64}, "O1": {"Vzz_1e21_V_per_m2": 8.7, "asymmetry": 0.26, "isotope": "17O", "quadrupole_coupling_size_MHz": 5.39, "highest_NQR_line_MHz": 1.6}, "O2": {"Vzz_1e21_V_per_m2": 9.17, "asymmetry": 0.17, "isotope": "17O", "quadrupole_coupling_size_MHz": 5.68, "highest_NQR_line_MHz": 1.69}, "O3": {"Vzz_1e21_V_per_m2": 8.41, "asymmetry": 0.5, "isotope": "17O", "quadrupole_coupling_size_MHz": 5.21, "highest_NQR_line_MHz": 1.49}, "Cl": {"Vzz_1e21_V_per_m2": -5.19, "asymmetry": 0.8, "Vzz_axis": "along b", "isotope": "35Cl", "quadrupole_coupling_size_MHz": 10.3, "highest_NQR_line_MHz": 5.65}}}, "ground_state": {"method": "r²SCAN", "program": "dft", "energy_above_hull_meV_per_atom": 0, "magnetic_order": "none"}, "notes_on_the_results": {"notes": ["By Löwdin's projections, Cl's p orbital along the axis of Vzz holds 1.86 electrons, and the two across it 1.74 each on average. These counts move charge from anions to cations, so they compare only between sites with like neighbours, and to about 0.03 electron. In our tests an imbalance of under 0.2 electron followed the gradient poorly."]}, "run_times": {"this_property": ["r²SCAN single point with electric field gradients (14 atoms, 192 k-points): 73 s on 4 vCPUs (Intel Xeon).", "r²SCAN single point (14 atoms, 192 k-points): 89 s on 4 vCPUs (Intel Xeon).", "Together these used 11 vCPU-minutes."]}}